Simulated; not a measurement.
{"series": "A film of polar (Pca2₁) HfO₂ (001), 8 cation planes thick, at the polar bulk's lattice, between two like electrodes, with 1 O added for each outermost cation at the top face", "what_changes": "both electrodes", "about": "These values are gathered from the members' own records, and the series may have further members that aren't given here. A pair of members is compared in the methods that have both. The methods disagree on it if two put it in opposite orders, each by more than any stated margin, and it's otherwise too close to tell if one is within that margin. Signs are counted likewise. A percentage is null where the mean size is within the margin. Agreement between methods doesn't show that they're right.", "quantities": [{"quantity": "the electron barrier at the top electrode, with the polarisation pointing towards it, with HSE06's band edges, in eV", "methods_and_checks": ["Each is a shorted, periodic stack at 0 K, relaxed in r²SCAN+rVV10 in VASP from one domain, with interfaces that the learned potential PET-MAD proposed. The other methods are single points on that structure. The electrodes are strained onto the film, by amounts and in cells that can differ between members. An alloy is one ordered arrangement. A stack with an electrode of pure Fe, Co or Ni has collinear spin, and any other has no spin, even if it's magnetic. A barrier is the distance from the Fermi level to the film's band edge, extrapolated to its outermost cations along the straight line of the electrostatic potential at its middle's atoms, whose slope is the field. In a polar (001) fluorite that line is fitted with a tail from each face, which falls to 31% a plane, so its field is the one that the middle would have without the faces' distortions. The values with HSE06's edges are r²SCAN+rVV10's, moved by HSE06's shift of the edge in the film's bulk, so for one bulk their changes are r²SCAN+rVV10's own. These ideal interfaces miss our marks against measured ones, which are rough, oxidised and full of defects. Our 52 barriers with HSE06's edges are a mean of 0.6 eV (28%) off, counting three that we couldn't calculate as wholly wrong, and their changes between electrodes 0.47 eV (94%), with 71% of signs right. In GaN the Fermi level always came out too near the valence band, by up to 1.2 eV. In our own tests, HSE06 in the whole stack differed from its edges alone by a mean of 0.15 eV, and by up to 0.7 (25%). An electrode twice as thick moved two stacks' barriers by up to 0.07 eV (3%), and Quantum ESPRESSO matched VASP's PBEsol barriers to a mean of 0.01 eV (under 1%). Faces of nearly the same energy can have very different barriers, and the search can miss a lower one. Between HfO₂, Hf₀.₅Zr₀.₅O₂ and ZrO₂ on one electrode, beyond the usual shift between those films, 30% of the barriers differed by over 0.25 eV (14% of their mean), and the worst by 2.5 eV, which can reverse the change on switching. So such a difference may come from the face that was found, and not from the film or electrode."], "members": [{"member": "Mo(110)", "note": "Its cell has 79 Å², with an electrode strained by up to 2%. It has doubts on the k-mesh.", "HSE06's edges on r²SCAN+rVV10's line-up": 2.33}, {"member": "Ti-ended TiN(111)", "note": "Its cell has 79 Å², with an electrode strained by up to 1%.", "HSE06's edges on r²SCAN+rVV10's line-up": 1.24}, {"member": "W(110)", "note": "Its cell has 79 Å², with an electrode strained by up to 2%.", "HSE06's edges on r²SCAN+rVV10's line-up": 2.2}]}, {"quantity": "the electron barrier at the top electrode, with the polarisation pointing towards it, in eV", "methods_and_checks": ["Each is a shorted, periodic stack at 0 K, relaxed in r²SCAN+rVV10 in VASP from one domain, with interfaces that the learned potential PET-MAD proposed. The other methods are single points on that structure. The electrodes are strained onto the film, by amounts and in cells that can differ between members. An alloy is one ordered arrangement. A stack with an electrode of pure Fe, Co or Ni has collinear spin, and any other has no spin, even if it's magnetic. A barrier is the distance from the Fermi level to the film's band edge, extrapolated to its outermost cations along the straight line of the electrostatic potential at its middle's atoms, whose slope is the field. In a polar (001) fluorite that line is fitted with a tail from each face, which falls to 31% a plane, so its field is the one that the middle would have without the faces' distortions. These ideal interfaces miss our marks against measured ones, which are rough, oxidised and full of defects. Our 52 barriers with HSE06's edges are a mean of 0.6 eV (28%) off, counting three that we couldn't calculate as wholly wrong, and their changes between electrodes 0.47 eV (94%), with 71% of signs right. In GaN the Fermi level always came out too near the valence band, by up to 1.2 eV. In our own tests, HSE06 in the whole stack differed from its edges alone by a mean of 0.15 eV, and by up to 0.7 (25%). An electrode twice as thick moved two stacks' barriers by up to 0.07 eV (3%), and Quantum ESPRESSO matched VASP's PBEsol barriers to a mean of 0.01 eV (under 1%). Faces of nearly the same energy can have very different barriers, and the search can miss a lower one. Between HfO₂, Hf₀.₅Zr₀.₅O₂ and ZrO₂ on one electrode, beyond the usual shift between those films, 30% of the barriers differed by over 0.25 eV (14% of their mean), and the worst by 2.5 eV, which can reverse the change on switching. So such a difference may come from the face that was found, and not from the film or electrode."], "members": [{"member": "Mo(110)", "note": "Its cell has 79 Å², with an electrode strained by up to 2%. It has doubts on the k-mesh.", "r²SCAN+rVV10": 1.91, "PBEsol": 1.64, "LDA": 1.57, "RPBE": 1.76, "TASK": 2.39}, {"member": "Ti-ended TiN(111)", "note": "Its cell has 79 Å², with an electrode strained by up to 1%.", "r²SCAN+rVV10": 0.82, "PBEsol": 0.74, "LDA": 0.7, "RPBE": 0.81, "TASK": 1.12}, {"member": "W(110)", "note": "Its cell has 79 Å², with an electrode strained by up to 2%.", "r²SCAN+rVV10": 1.78, "PBEsol": 1.54, "LDA": 1.47, "RPBE": 1.65, "TASK": 2.25}], "agreement": {"margin": 0.05, "all methods": {"on_each_member's_sign": {"agree": 3, "disagree": 0}, "on_each_pair's_order": {"agree": 3, "disagree": 0}}, "PBEsol against r²SCAN+rVV10": {"on_each_member's_sign": {"agree": 3, "disagree": 0}, "on_each_pair's_order": {"agree": 3, "disagree": 0}, "mean_difference": -0.197, "mean_absolute_difference_as_percent_of_the_mean_size": 13.1, "mean_absolute_difference_in_changes_between_members_as_percent_of_their_mean_size": 17.4}, "LDA against r²SCAN+rVV10": {"on_each_member's_sign": {"agree": 3, "disagree": 0}, "on_each_pair's_order": {"agree": 3, "disagree": 0}, "mean_difference": -0.257, "mean_absolute_difference_as_percent_of_the_mean_size": 17.1, "mean_absolute_difference_in_changes_between_members_as_percent_of_their_mean_size": 20.2}, "RPBE against r²SCAN+rVV10": {"on_each_member's_sign": {"agree": 3, "disagree": 0}, "on_each_pair's_order": {"agree": 3, "disagree": 0}, "mean_difference": -0.0967, "mean_absolute_difference_as_percent_of_the_mean_size": 6.4, "mean_absolute_difference_in_changes_between_members_as_percent_of_their_mean_size": 12.8}, "TASK against r²SCAN+rVV10": {"on_each_member's_sign": {"agree": 3, "disagree": 0}, "on_each_pair's_order": {"agree": 3, "disagree": 0}, "mean_difference": 0.417, "mean_absolute_difference_as_percent_of_the_mean_size": 27.7, "mean_absolute_difference_in_changes_between_members_as_percent_of_their_mean_size": 16.5}}}, {"quantity": "the electron barrier at the top electrode, with the polarisation pointing away from it, with HSE06's band edges, in eV", "methods_and_checks": ["Each is a shorted, periodic stack at 0 K, relaxed in r²SCAN+rVV10 in VASP from one domain, with interfaces that the learned potential PET-MAD proposed. The other methods are single points on that structure. The electrodes are strained onto the film, by amounts and in cells that can differ between members. An alloy is one ordered arrangement. A stack with an electrode of pure Fe, Co or Ni has collinear spin, and any other has no spin, even if it's magnetic. A barrier is the distance from the Fermi level to the film's band edge, extrapolated to its outermost cations along the straight line of the electrostatic potential at its middle's atoms, whose slope is the field. In a polar (001) fluorite that line is fitted with a tail from each face, which falls to 31% a plane, so its field is the one that the middle would have without the faces' distortions. The values with HSE06's edges are r²SCAN+rVV10's, moved by HSE06's shift of the edge in the film's bulk, so for one bulk their changes are r²SCAN+rVV10's own. These ideal interfaces miss our marks against measured ones, which are rough, oxidised and full of defects. Our 52 barriers with HSE06's edges are a mean of 0.6 eV (28%) off, counting three that we couldn't calculate as wholly wrong, and their changes between electrodes 0.47 eV (94%), with 71% of signs right. In GaN the Fermi level always came out too near the valence band, by up to 1.2 eV. In our own tests, HSE06 in the whole stack differed from its edges alone by a mean of 0.15 eV, and by up to 0.7 (25%). An electrode twice as thick moved two stacks' barriers by up to 0.07 eV (3%), and Quantum ESPRESSO matched VASP's PBEsol barriers to a mean of 0.01 eV (under 1%). Faces of nearly the same energy can have very different barriers, and the search can miss a lower one. Between HfO₂, Hf₀.₅Zr₀.₅O₂ and ZrO₂ on one electrode, beyond the usual shift between those films, 30% of the barriers differed by over 0.25 eV (14% of their mean), and the worst by 2.5 eV, which can reverse the change on switching. So such a difference may come from the face that was found, and not from the film or electrode."], "members": [{"member": "Mo(110)", "note": "Its cell has 79 Å², with an electrode strained by up to 2%. It has doubts on the k-mesh.", "HSE06's edges on r²SCAN+rVV10's line-up": 2.75}, {"member": "Ti-ended TiN(111)", "note": "Its cell has 79 Å², with an electrode strained by up to 1%.", "HSE06's edges on r²SCAN+rVV10's line-up": 1.97}, {"member": "W(110)", "note": "Its cell has 79 Å², with an electrode strained by up to 2%.", "HSE06's edges on r²SCAN+rVV10's line-up": 2.57}]}, {"quantity": "the electron barrier at the top electrode, with the polarisation pointing away from it, in eV", "methods_and_checks": ["Each is a shorted, periodic stack at 0 K, relaxed in r²SCAN+rVV10 in VASP from one domain, with interfaces that the learned potential PET-MAD proposed. The other methods are single points on that structure. The electrodes are strained onto the film, by amounts and in cells that can differ between members. An alloy is one ordered arrangement. A stack with an electrode of pure Fe, Co or Ni has collinear spin, and any other has no spin, even if it's magnetic. A barrier is the distance from the Fermi level to the film's band edge, extrapolated to its outermost cations along the straight line of the electrostatic potential at its middle's atoms, whose slope is the field. In a polar (001) fluorite that line is fitted with a tail from each face, which falls to 31% a plane, so its field is the one that the middle would have without the faces' distortions. These ideal interfaces miss our marks against measured ones, which are rough, oxidised and full of defects. Our 52 barriers with HSE06's edges are a mean of 0.6 eV (28%) off, counting three that we couldn't calculate as wholly wrong, and their changes between electrodes 0.47 eV (94%), with 71% of signs right. In GaN the Fermi level always came out too near the valence band, by up to 1.2 eV. In our own tests, HSE06 in the whole stack differed from its edges alone by a mean of 0.15 eV, and by up to 0.7 (25%). An electrode twice as thick moved two stacks' barriers by up to 0.07 eV (3%), and Quantum ESPRESSO matched VASP's PBEsol barriers to a mean of 0.01 eV (under 1%). Faces of nearly the same energy can have very different barriers, and the search can miss a lower one. Between HfO₂, Hf₀.₅Zr₀.₅O₂ and ZrO₂ on one electrode, beyond the usual shift between those films, 30% of the barriers differed by over 0.25 eV (14% of their mean), and the worst by 2.5 eV, which can reverse the change on switching. So such a difference may come from the face that was found, and not from the film or electrode."], "members": [{"member": "Mo(110)", "note": "Its cell has 79 Å², with an electrode strained by up to 2%. It has doubts on the k-mesh.", "r²SCAN+rVV10": 2.33, "PBEsol": 1.97, "LDA": 1.9, "RPBE": 2.12, "TASK": 2.91}, {"member": "Ti-ended TiN(111)", "note": "Its cell has 79 Å², with an electrode strained by up to 1%.", "r²SCAN+rVV10": 1.54, "PBEsol": 1.35, "LDA": 1.29, "RPBE": 1.44, "TASK": 2.0}, {"member": "W(110)", "note": "Its cell has 79 Å², with an electrode strained by up to 2%.", "r²SCAN+rVV10": 2.14, "PBEsol": 1.8, "LDA": 1.73, "RPBE": 1.94, "TASK": 2.72}], "agreement": {"margin": 0.05, "all methods": {"on_each_member's_sign": {"agree": 3, "disagree": 0}, "on_each_pair's_order": {"agree": 3, "disagree": 0}}, "PBEsol against r²SCAN+rVV10": {"on_each_member's_sign": {"agree": 3, "disagree": 0}, "on_each_pair's_order": {"agree": 3, "disagree": 0}, "mean_difference": -0.297, "mean_absolute_difference_as_percent_of_the_mean_size": 14.8, "mean_absolute_difference_in_changes_between_members_as_percent_of_their_mean_size": 21.5}, "LDA against r²SCAN+rVV10": {"on_each_member's_sign": {"agree": 3, "disagree": 0}, "on_each_pair's_order": {"agree": 3, "disagree": 0}, "mean_difference": -0.363, "mean_absolute_difference_as_percent_of_the_mean_size": 18.1, "mean_absolute_difference_in_changes_between_members_as_percent_of_their_mean_size": 22.8}, "RPBE against r²SCAN+rVV10": {"on_each_member's_sign": {"agree": 3, "disagree": 0}, "on_each_pair's_order": {"agree": 3, "disagree": 0}, "mean_difference": -0.17, "mean_absolute_difference_as_percent_of_the_mean_size": 8.5, "mean_absolute_difference_in_changes_between_members_as_percent_of_their_mean_size": 13.9}, "TASK against r²SCAN+rVV10": {"on_each_member's_sign": {"agree": 3, "disagree": 0}, "on_each_pair's_order": {"agree": 3, "disagree": 0}, "mean_difference": 0.54, "mean_absolute_difference_as_percent_of_the_mean_size": 27.0, "mean_absolute_difference_in_changes_between_members_as_percent_of_their_mean_size": 15.2}}}, {"quantity": "the upward polarisation in the film's middle, as a share of the bulk's at the same strain, after relaxing from the upward state", "methods_and_checks": ["Each is a shorted, periodic stack at 0 K, relaxed in r²SCAN+rVV10 in VASP from one domain, with interfaces that the learned potential PET-MAD proposed. The other methods are single points on that structure. The electrodes are strained onto the film, by amounts and in cells that can differ between members. An alloy is one ordered arrangement. A stack with an electrode of pure Fe, Co or Ni has collinear spin, and any other has no spin, even if it's magnetic. The barriers' changes on switching also miss our mark. Eight are a mean of 0.7 eV (130%) from measured ones, which is worse than guessing no change. SrRuO₃'s screening length on BaTiO₃ is 2.1 and 3.4 times two measured ones. An electrode twice as thick moved two stacks' changes by 0.05 eV (14 and 10%). Faces of nearly the same energy can have very different barriers, and the search can miss a lower one. Between HfO₂, Hf₀.₅Zr₀.₅O₂ and ZrO₂ on one electrode, beyond the usual shift between those films, 30% of the barriers differed by over 0.25 eV (14% of their mean), and the worst by 2.5 eV, which can reverse the change on switching. So such a difference may come from the face that was found, and not from the film or electrode."], "members": [{"member": "Mo(110)", "note": "Its cell has 79 Å², with an electrode strained by up to 2%. It has doubts on the k-mesh.", "r²SCAN+rVV10": 1.0}, {"member": "Ti-ended TiN(111)", "note": "Its cell has 79 Å², with an electrode strained by up to 1%.", "r²SCAN+rVV10": 0.95}, {"member": "W(110)", "note": "Its cell has 79 Å², with an electrode strained by up to 2%.", "r²SCAN+rVV10": 0.99}]}, {"quantity": "the downward polarisation in the film's middle, as a share of the bulk's at the same strain, after relaxing from the downward state", "methods_and_checks": ["Each is a shorted, periodic stack at 0 K, relaxed in r²SCAN+rVV10 in VASP from one domain, with interfaces that the learned potential PET-MAD proposed. The other methods are single points on that structure. The electrodes are strained onto the film, by amounts and in cells that can differ between members. An alloy is one ordered arrangement. A stack with an electrode of pure Fe, Co or Ni has collinear spin, and any other has no spin, even if it's magnetic. The barriers' changes on switching also miss our mark. Eight are a mean of 0.7 eV (130%) from measured ones, which is worse than guessing no change. SrRuO₃'s screening length on BaTiO₃ is 2.1 and 3.4 times two measured ones. An electrode twice as thick moved two stacks' changes by 0.05 eV (14 and 10%). Faces of nearly the same energy can have very different barriers, and the search can miss a lower one. Between HfO₂, Hf₀.₅Zr₀.₅O₂ and ZrO₂ on one electrode, beyond the usual shift between those films, 30% of the barriers differed by over 0.25 eV (14% of their mean), and the worst by 2.5 eV, which can reverse the change on switching. So such a difference may come from the face that was found, and not from the film or electrode."], "members": [{"member": "Mo(110)", "note": "Its cell has 79 Å², with an electrode strained by up to 2%. It has doubts on the k-mesh.", "r²SCAN+rVV10": 1.0}, {"member": "Ti-ended TiN(111)", "note": "Its cell has 79 Å², with an electrode strained by up to 1%.", "r²SCAN+rVV10": 0.95}, {"member": "W(110)", "note": "Its cell has 79 Å², with an electrode strained by up to 2%.", "r²SCAN+rVV10": 1.03}]}, {"quantity": "the top electrode's electron barrier with the polarisation pointing away from it, less that with it pointing towards it, in eV", "methods_and_checks": ["Each is a shorted, periodic stack at 0 K, relaxed in r²SCAN+rVV10 in VASP from one domain, with interfaces that the learned potential PET-MAD proposed. The other methods are single points on that structure. The electrodes are strained onto the film, by amounts and in cells that can differ between members. An alloy is one ordered arrangement. A stack with an electrode of pure Fe, Co or Ni has collinear spin, and any other has no spin, even if it's magnetic. A barrier is the distance from the Fermi level to the film's band edge, extrapolated to its outermost cations along the straight line of the electrostatic potential at its middle's atoms, whose slope is the field. In a polar (001) fluorite that line is fitted with a tail from each face, which falls to 31% a plane, so its field is the one that the middle would have without the faces' distortions. A cubic electrode on a perovskite starts from one registry in both polarities, and otherwise each polarity has its own lowest interfaces. A change in their bonding can outweigh the imperfect screening, and reverse the sign. The barriers' changes on switching also miss our mark. Eight are a mean of 0.7 eV (130%) from measured ones, which is worse than guessing no change. SrRuO₃'s screening length on BaTiO₃ is 2.1 and 3.4 times two measured ones. An electrode twice as thick moved two stacks' changes by 0.05 eV (14 and 10%). Faces of nearly the same energy can have very different barriers, and the search can miss a lower one. Between HfO₂, Hf₀.₅Zr₀.₅O₂ and ZrO₂ on one electrode, beyond the usual shift between those films, 30% of the barriers differed by over 0.25 eV (14% of their mean), and the worst by 2.5 eV, which can reverse the change on switching. So such a difference may come from the face that was found, and not from the film or electrode."], "members": [{"member": "Mo(110)", "note": "Its cell has 79 Å², with an electrode strained by up to 2%. It has doubts on the k-mesh.", "r²SCAN+rVV10": 0.42, "PBEsol": 0.34, "LDA": 0.34, "RPBE": 0.36, "TASK": 0.52}, {"member": "Ti-ended TiN(111)", "note": "Its cell has 79 Å², with an electrode strained by up to 1%.", "r²SCAN+rVV10": 0.72, "PBEsol": 0.61, "LDA": 0.59, "RPBE": 0.63, "TASK": 0.89}, {"member": "W(110)", "note": "Its cell has 79 Å², with an electrode strained by up to 2%.", "r²SCAN+rVV10": 0.37, "PBEsol": 0.27, "LDA": 0.27, "RPBE": 0.28, "TASK": 0.46}], "agreement": {"margin": 0.05, "all methods": {"on_each_member's_sign": {"agree": 3, "disagree": 0}, "on_each_pair's_order": {"agree": 2, "disagree": 0, "too_close_to_tell": 1}}, "PBEsol against r²SCAN+rVV10": {"on_each_member's_sign": {"agree": 3, "disagree": 0}, "on_each_pair's_order": {"agree": 2, "disagree": 0, "too_close_to_tell": 1}, "mean_difference": -0.0967, "mean_absolute_difference_as_percent_of_the_mean_size": 19.2, "mean_absolute_difference_in_changes_between_members_as_percent_of_their_mean_size": 8.6}, "LDA against r²SCAN+rVV10": {"on_each_member's_sign": {"agree": 3, "disagree": 0}, "on_each_pair's_order": {"agree": 2, "disagree": 0, "too_close_to_tell": 1}, "mean_difference": -0.103, "mean_absolute_difference_as_percent_of_the_mean_size": 20.5, "mean_absolute_difference_in_changes_between_members_as_percent_of_their_mean_size": 14.3}, "RPBE against r²SCAN+rVV10": {"on_each_member's_sign": {"agree": 3, "disagree": 0}, "on_each_pair's_order": {"agree": 2, "disagree": 0, "too_close_to_tell": 1}, "mean_difference": -0.08, "mean_absolute_difference_as_percent_of_the_mean_size": 15.9, "mean_absolute_difference_in_changes_between_members_as_percent_of_their_mean_size": 8.6}, "TASK against r²SCAN+rVV10": {"on_each_member's_sign": {"agree": 3, "disagree": 0}, "on_each_pair's_order": {"agree": 2, "disagree": 0, "too_close_to_tell": 1}, "mean_difference": 0.12, "mean_absolute_difference_as_percent_of_the_mean_size": 23.8, "mean_absolute_difference_in_changes_between_members_as_percent_of_their_mean_size": 22.9}}}, {"quantity": "the top electrode's effective screening length, in Å", "methods_and_checks": ["Each is a shorted, periodic stack at 0 K, relaxed in r²SCAN+rVV10 in VASP from one domain, with interfaces that the learned potential PET-MAD proposed. The other methods are single points on that structure. The electrodes are strained onto the film, by amounts and in cells that can differ between members. An alloy is one ordered arrangement. A stack with an electrode of pure Fe, Co or Ni has collinear spin, and any other has no spin, even if it's magnetic. A barrier is the distance from the Fermi level to the film's band edge, extrapolated to its outermost cations along the straight line of the electrostatic potential at its middle's atoms, whose slope is the field. In a polar (001) fluorite that line is fitted with a tail from each face, which falls to 31% a plane, so its field is the one that the middle would have without the faces' distortions. The effective screening length is ε₀ times the barrier's change on switching, over the displacement field's. A cubic electrode on a perovskite starts from one registry in both polarities, and otherwise each polarity has its own lowest interfaces. A change in their bonding can outweigh the imperfect screening, and reverse the sign. The barriers' changes on switching also miss our mark. Eight are a mean of 0.7 eV (130%) from measured ones, which is worse than guessing no change. SrRuO₃'s screening length on BaTiO₃ is 2.1 and 3.4 times two measured ones. An electrode twice as thick moved two stacks' changes by 0.05 eV (14 and 10%). Faces of nearly the same energy can have very different barriers, and the search can miss a lower one. Between HfO₂, Hf₀.₅Zr₀.₅O₂ and ZrO₂ on one electrode, beyond the usual shift between those films, 30% of the barriers differed by over 0.25 eV (14% of their mean), and the worst by 2.5 eV, which can reverse the change on switching. So such a difference may come from the face that was found, and not from the film or electrode."], "members": [{"member": "Mo(110)", "note": "Its cell has 79 Å², with an electrode strained by up to 2%. It has doubts on the k-mesh.", "r²SCAN+rVV10": 0.034}, {"member": "Ti-ended TiN(111)", "note": "Its cell has 79 Å², with an electrode strained by up to 1%.", "r²SCAN+rVV10": 0.062}, {"member": "W(110)", "note": "Its cell has 79 Å², with an electrode strained by up to 2%.", "r²SCAN+rVV10": 0.029}]}, {"quantity": "the built-in voltage, as the top's electron barrier less the bottom's at no displacement field, in V", "methods_and_checks": ["Each is a shorted, periodic stack at 0 K, relaxed in r²SCAN+rVV10 in VASP from one domain, with interfaces that the learned potential PET-MAD proposed. The other methods are single points on that structure. The electrodes are strained onto the film, by amounts and in cells that can differ between members. An alloy is one ordered arrangement. A stack with an electrode of pure Fe, Co or Ni has collinear spin, and any other has no spin, even if it's magnetic. A barrier is the distance from the Fermi level to the film's band edge, extrapolated to its outermost cations along the straight line of the electrostatic potential at its middle's atoms, whose slope is the field. In a polar (001) fluorite that line is fitted with a tail from each face, which falls to 31% a plane, so its field is the one that the middle would have without the faces' distortions. The four built-in voltages that we checked against measurements were a mean of 1.3 V (about 190%) off, and two had the wrong sign. Faces of nearly the same energy can have very different barriers, and the search can miss a lower one. Between HfO₂, Hf₀.₅Zr₀.₅O₂ and ZrO₂ on one electrode, beyond the usual shift between those films, 30% of the barriers differed by over 0.25 eV (14% of their mean), and the worst by 2.5 eV, which can reverse the change on switching. So such a difference may come from the face that was found, and not from the film or electrode."], "members": [{"member": "Mo(110)", "note": "Its cell has 79 Å², with an electrode strained by up to 2%. It has doubts on the k-mesh.", "r²SCAN+rVV10": 0.03, "PBEsol": -0.01, "LDA": 0.0, "RPBE": 0.01, "TASK": 0.08}, {"member": "Ti-ended TiN(111)", "note": "Its cell has 79 Å², with an electrode strained by up to 1%.", "r²SCAN+rVV10": -0.03, "PBEsol": 0.03, "LDA": 0.02, "RPBE": 0.0, "TASK": -0.03}, {"member": "W(110)", "note": "Its cell has 79 Å², with an electrode strained by up to 2%.", "r²SCAN+rVV10": -0.09, "PBEsol": -0.09, "LDA": -0.08, "RPBE": -0.09, "TASK": -0.04}], "agreement": {"margin": 0.05, "all methods": {"on_each_member's_sign": {"agree": 0, "disagree": 0, "too_close_to_tell": 3}, "on_each_pair's_order": {"agree": 1, "disagree": 0, "too_close_to_tell": 2}}, "PBEsol against r²SCAN+rVV10": {"on_each_member's_sign": {"agree": 1, "disagree": 0, "too_close_to_tell": 2}, "on_each_pair's_order": {"agree": 2, "disagree": 0, "too_close_to_tell": 1}, "mean_difference": 0.00667, "mean_absolute_difference_as_percent_of_the_mean_size": null, "mean_absolute_difference_in_changes_between_members_as_percent_of_their_mean_size": 83.3}, "LDA against r²SCAN+rVV10": {"on_each_member's_sign": {"agree": 1, "disagree": 0, "too_close_to_tell": 2}, "on_each_pair's_order": {"agree": 2, "disagree": 0, "too_close_to_tell": 1}, "mean_difference": 0.01, "mean_absolute_difference_as_percent_of_the_mean_size": null, "mean_absolute_difference_in_changes_between_members_as_percent_of_their_mean_size": 66.7}, "RPBE against r²SCAN+rVV10": {"on_each_member's_sign": {"agree": 1, "disagree": 0, "too_close_to_tell": 2}, "on_each_pair's_order": {"agree": 2, "disagree": 0, "too_close_to_tell": 1}, "mean_difference": 0.00333, "mean_absolute_difference_as_percent_of_the_mean_size": null, "mean_absolute_difference_in_changes_between_members_as_percent_of_their_mean_size": 41.7}, "TASK against r²SCAN+rVV10": {"on_each_member's_sign": {"agree": 0, "disagree": 0, "too_close_to_tell": 3}, "on_each_pair's_order": {"agree": 2, "disagree": 0, "too_close_to_tell": 1}, "mean_difference": 0.0333, "mean_absolute_difference_as_percent_of_the_mean_size": null, "mean_absolute_difference_in_changes_between_members_as_percent_of_their_mean_size": 41.7}}}, {"quantity": "the energy polarised upwards less downwards, in J/m²", "methods_and_checks": ["Each is a shorted, periodic stack at 0 K, relaxed in r²SCAN+rVV10 in VASP from one domain, with interfaces that the learned potential PET-MAD proposed. The other methods are single points on that structure. The electrodes are strained onto the film, by amounts and in cells that can differ between members. An alloy is one ordered arrangement. A stack with an electrode of pure Fe, Co or Ni has collinear spin, and any other has no spin, even if it's magnetic. These energies have no measured values to be checked against. Faces of nearly the same energy can have very different barriers, and the search can miss a lower one. Between HfO₂, Hf₀.₅Zr₀.₅O₂ and ZrO₂ on one electrode, beyond the usual shift between those films, 30% of the barriers differed by over 0.25 eV (14% of their mean), and the worst by 2.5 eV, which can reverse the change on switching. So such a difference may come from the face that was found, and not from the film or electrode."], "members": [{"member": "Mo(110)", "note": "Its cell has 79 Å², with an electrode strained by up to 2%. It has doubts on the k-mesh.", "r²SCAN+rVV10": -0.34, "PBEsol": -0.3, "LDA": -0.35, "RPBE": -0.2}, {"member": "Ti-ended TiN(111)", "note": "Its cell has 79 Å², with an electrode strained by up to 1%.", "r²SCAN+rVV10": -0.36, "PBEsol": -0.44, "LDA": -0.49, "RPBE": -0.39}, {"member": "W(110)", "note": "Its cell has 79 Å², with an electrode strained by up to 2%.", "r²SCAN+rVV10": 0.04, "PBEsol": 0.04, "LDA": -0.02, "RPBE": 0.16}], "agreement": {"margin": 0.03, "all methods": {"on_each_member's_sign": {"agree": 2, "disagree": 0, "too_close_to_tell": 1}, "on_each_pair's_order": {"agree": 2, "disagree": 0, "too_close_to_tell": 1}}, "PBEsol against r²SCAN+rVV10": {"on_each_member's_sign": {"agree": 3, "disagree": 0}, "on_each_pair's_order": {"agree": 2, "disagree": 0, "too_close_to_tell": 1}, "mean_difference": -0.0133, "mean_absolute_difference_as_percent_of_the_mean_size": 16.2, "mean_absolute_difference_in_changes_between_members_as_percent_of_their_mean_size": 30.0}, "LDA against r²SCAN+rVV10": {"on_each_member's_sign": {"agree": 2, "disagree": 0, "too_close_to_tell": 1}, "on_each_pair's_order": {"agree": 2, "disagree": 0, "too_close_to_tell": 1}, "mean_difference": -0.0667, "mean_absolute_difference_as_percent_of_the_mean_size": 27.0, "mean_absolute_difference_in_changes_between_members_as_percent_of_their_mean_size": 30.0}, "RPBE against r²SCAN+rVV10": {"on_each_member's_sign": {"agree": 3, "disagree": 0}, "on_each_pair's_order": {"agree": 2, "disagree": 0, "too_close_to_tell": 1}, "mean_difference": 0.0767, "mean_absolute_difference_as_percent_of_the_mean_size": 39.2, "mean_absolute_difference_in_changes_between_members_as_percent_of_their_mean_size": 42.5}}}, {"quantity": "the energy of the change, with the film polarised upwards, in eV for each atom or OH added, removed or replaced, against the gases' molecules", "methods_and_checks": ["Each is a shorted, periodic stack at 0 K, relaxed in r²SCAN+rVV10 in VASP from one domain, with interfaces that the learned potential PET-MAD proposed. The other methods are single points on that structure. The electrodes are strained onto the film, by amounts and in cells that can differ between members. An alloy is one ordered arrangement. A stack with an electrode of pure Fe, Co or Ni has collinear spin, and any other has no spin, even if it's magnetic. These energies have no measured values to be checked against. Faces of nearly the same energy can have very different barriers, and the search can miss a lower one. Between HfO₂, Hf₀.₅Zr₀.₅O₂ and ZrO₂ on one electrode, beyond the usual shift between those films, 30% of the barriers differed by over 0.25 eV (14% of their mean), and the worst by 2.5 eV, which can reverse the change on switching. So such a difference may come from the face that was found, and not from the film or electrode."], "members": [{"member": "Mo(110)", "note": "Its cell has 79 Å², with an electrode strained by up to 2%. It has doubts on the k-mesh.", "r²SCAN+rVV10": -4.34, "PBEsol": -4.02, "LDA": -4.53, "RPBE": -3.36}, {"member": "Ti-ended TiN(111)", "note": "Its cell has 79 Å², with an electrode strained by up to 1%.", "r²SCAN+rVV10": -5.57, "PBEsol": -5.16, "LDA": -5.69, "RPBE": -4.55}, {"member": "W(110)", "note": "Its cell has 79 Å², with an electrode strained by up to 2%.", "r²SCAN+rVV10": -4.13, "PBEsol": -3.86, "LDA": -4.36, "RPBE": -3.21}], "agreement": {"margin": 0.05, "all methods": {"on_each_member's_sign": {"agree": 3, "disagree": 0}, "on_each_pair's_order": {"agree": 3, "disagree": 0}}, "PBEsol against r²SCAN+rVV10": {"on_each_member's_sign": {"agree": 3, "disagree": 0}, "on_each_pair's_order": {"agree": 3, "disagree": 0}, "mean_difference": 0.333, "mean_absolute_difference_as_percent_of_the_mean_size": 7.1, "mean_absolute_difference_in_changes_between_members_as_percent_of_their_mean_size": 9.7}, "LDA against r²SCAN+rVV10": {"on_each_member's_sign": {"agree": 3, "disagree": 0}, "on_each_pair's_order": {"agree": 3, "disagree": 0}, "mean_difference": -0.18, "mean_absolute_difference_as_percent_of_the_mean_size": 3.8, "mean_absolute_difference_in_changes_between_members_as_percent_of_their_mean_size": 7.6}, "RPBE against r²SCAN+rVV10": {"on_each_member's_sign": {"agree": 3, "disagree": 0}, "on_each_pair's_order": {"agree": 3, "disagree": 0}, "mean_difference": 0.973, "mean_absolute_difference_as_percent_of_the_mean_size": 20.8, "mean_absolute_difference_in_changes_between_members_as_percent_of_their_mean_size": 6.9}}}, {"quantity": "the energy of the change, with the film polarised downwards, in eV for each atom or OH added, removed or replaced, against the gases' molecules", "methods_and_checks": ["Each is a shorted, periodic stack at 0 K, relaxed in r²SCAN+rVV10 in VASP from one domain, with interfaces that the learned potential PET-MAD proposed. The other methods are single points on that structure. The electrodes are strained onto the film, by amounts and in cells that can differ between members. An alloy is one ordered arrangement. A stack with an electrode of pure Fe, Co or Ni has collinear spin, and any other has no spin, even if it's magnetic. These energies have no measured values to be checked against. Faces of nearly the same energy can have very different barriers, and the search can miss a lower one. Between HfO₂, Hf₀.₅Zr₀.₅O₂ and ZrO₂ on one electrode, beyond the usual shift between those films, 30% of the barriers differed by over 0.25 eV (14% of their mean), and the worst by 2.5 eV, which can reverse the change on switching. So such a difference may come from the face that was found, and not from the film or electrode."], "members": [{"member": "Mo(110)", "note": "Its cell has 79 Å², with an electrode strained by up to 2%. It has doubts on the k-mesh.", "r²SCAN+rVV10": -4.06, "PBEsol": -3.77, "LDA": -4.25, "RPBE": -3.2}, {"member": "Ti-ended TiN(111)", "note": "Its cell has 79 Å², with an electrode strained by up to 1%.", "r²SCAN+rVV10": -5.27, "PBEsol": -4.81, "LDA": -5.29, "RPBE": -4.23}, {"member": "W(110)", "note": "Its cell has 79 Å², with an electrode strained by up to 2%.", "r²SCAN+rVV10": -4.17, "PBEsol": -3.89, "LDA": -4.35, "RPBE": -3.34}], "agreement": {"margin": 0.05, "all methods": {"on_each_member's_sign": {"agree": 3, "disagree": 0}, "on_each_pair's_order": {"agree": 3, "disagree": 0}}, "PBEsol against r²SCAN+rVV10": {"on_each_member's_sign": {"agree": 3, "disagree": 0}, "on_each_pair's_order": {"agree": 3, "disagree": 0}, "mean_difference": 0.343, "mean_absolute_difference_as_percent_of_the_mean_size": 7.6, "mean_absolute_difference_in_changes_between_members_as_percent_of_their_mean_size": 14.9}, "LDA against r²SCAN+rVV10": {"on_each_member's_sign": {"agree": 3, "disagree": 0}, "on_each_pair's_order": {"agree": 3, "disagree": 0}, "mean_difference": -0.13, "mean_absolute_difference_as_percent_of_the_mean_size": 2.9, "mean_absolute_difference_in_changes_between_members_as_percent_of_their_mean_size": 14.0}, "RPBE against r²SCAN+rVV10": {"on_each_member's_sign": {"agree": 3, "disagree": 0}, "on_each_pair's_order": {"agree": 3, "disagree": 0}, "mean_difference": 0.91, "mean_absolute_difference_as_percent_of_the_mean_size": 20.2, "mean_absolute_difference_in_changes_between_members_as_percent_of_their_mean_size": 17.4}}}]}